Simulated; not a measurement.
{"formula": "Zr2Nb4In3C3", "space_group": "C2/c", "property": "a calculation that gave no result", "of": {"calculation": "a search for hops in a learned potential", "settings": {"ion": "Nb", "by": "vacancy"}}, "method": {"name": "a search for hops in a learned potential, for the crystal as relaxed in r²SCAN", "program": "UPET 0.3.1, and the DFT code"}, "structure": {"cell": {"a": 9.673, "b": 5.587, "c": 15.02, "beta": 102.51}, "sites": [["Zr", "8f", 0.0507, 0.0817, 0.9091], ["Nb", "8f", 0.11, 0.4116, 0.0799], ["Nb", "8f", 0.2255, 0.4191, 0.4201], ["In", "4e", 0, 0.5579, 0.25], ["In", "8f", 0.1801, 0.096, 0.2514], ["C", "4c", 0.25, 0.25, 0], ["C", "8f", 0.0851, 0.2546, 0.5]], "relaxed_in": "r²SCAN", "starting_structure": "a calculated one from the Open Quantum Materials Database"}, "ground_state": {"method": "r²SCAN", "program": "dft", "energy_above_hull_meV_per_atom": 0, "magnetic_order": "none"}, "notes_on_the_results": {"notes": ["No barrier is given for Nb by vacancies in all three directions, since the lowest path that was found between Nb's own sites needs a hop of 5.93 Å, while In's lie 3.06 Å from them, so that a cycle of jumps through those, which isn't tried, may be lower. So DFT had no sound path to calculate. The search ran in the learned potential PET-MAD, in a supercell of 72 atoms that repeats every 9.7 Å, with the crystal's lattice held. The vacancy and its saddles were then relaxed again in a cell of 288 atoms (17.0 Å), whose energies are given. The vacancy is lowest at Nb2. It is 0.01 eV higher at Nb1. Energies are counted from the vacancy's lowest form. The vacancy's lowest hops are one from Nb2 to Nb2, of 3.01 Å, with its saddle at 3.76 eV; one from Nb1 to Nb1, of 3.01 Å, at 3.79 eV; one from Nb2 to Nb1, of 3.01 Å, at 3.84 eV; one from Nb2 to Nb1, of 3.18 Å in the ab plane, at 4.21 eV; one from Nb2 to Nb1, of 3.25 Å along a, at 4.46 eV. Of 16 candidate hops, 7 were followed to a saddle. The search dropped 9 of the 16 beforehand, for lying over about 5 eV halfway or for sliding to another resting place. As the potential relaxes them, without DFT, the hops that it followed to a saddle cross the crystal in all three directions at 8.63 eV, which fails a check and may be far off. That figure doesn't count as a value. Every barrier, place, length and energy here, but the perfect crystal's, comes from structures that the learned potential relaxed and DFT didn't. In the supercell the potential has 3.98 eV for the saddle that limits its own easiest path, and on the same structures, with no atom moved, a second potential, PET-OMat, has 3.80 eV."]}, "run_times": {"this_calculation": ["The learned potential PET-MAD, relaxations and nudged elastic bands for a vacancy's hops, then single points of the smaller cell in PET-OMat (71 atoms, at least 7 paths, minima and saddles relaxed again with 287 atoms): 74 min on 16 vCPUs (Intel Xeon)."]}}